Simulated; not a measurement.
{"formula": "Ta2NbTe4Se2", "space_group": "P3m1", "property": "magnetic ground state among collinear orders", "method": {"name": "r²SCAN+rVV10", "program": "dft", "known_error": "On metals with no moment on V to Ni or in an f shell in our tests, it told rightly whether a magnet has a net moment or is an antiferromagnet in 4 of 7, gave moments to 7 of 18 that have no magnetic order, and made weak magnets' moments several times too large. Its competing phases and elements may have used any of our builds. Put on one zero, their energies agreed within 0.13 meV per atom in nine of ten, but about one magnetic run in fifty ended in another state."}, "notes": ["The moments are spins alone, and a site's is that within a sphere whose radius is about 0.4 of its atom's shortest bond.", "A label such as Ta1 counts that element's sites, in the structure's order.", "r²SCAN+rVV10 can give a metal moments that are too large, or that the real one lacks, and can choose the wrong order."], "caution": "Some of these results are doubtful; see the notes after them.", "structure": {"cell": {"a": 3.609, "c": 21.229}, "sites": [["Ta", "1a", 0, 0, 0], ["Ta", "1b", "1/3", "2/3", 0.3354], ["Nb", "1a", 0, 0, 0.6531], ["Te", "1a", 0, 0, 0.2483], ["Te", "1a", 0, 0, 0.4224], ["Te", "1b", "1/3", "2/3", 0.087], ["Te", "1b", "1/3", "2/3", 0.9129], ["Se", "1b", "1/3", "2/3", 0.5764], ["Se", "1b", "1/3", "2/3", 0.7297]], "relaxed_in": "r²SCAN+rVV10", "starting_structure": "a calculated one from the Alexandria database"}, "values": {"magnetic_order": "antiferromagnetic", "kind_of_order_is_decided_in_this_method": false, "net_moment_μB_per_formula_unit": 0.0, "site_moments_μB": {"Ta1": [0.44, -0.44], "Ta2": [0.44, -0.44], "Nb": [0.55, -0.55]}, "list_of_orders": [{"order": "the ground state's order (spins opposed in none of the Nb–Ta2 pairs at 7.05 Å, all of the Nb–Ta1 pairs at 7.35 Å and none of the Ta1–Ta2 pairs at 7.41 Å)", "energy_meV_per_magnetic_atom": -0.6}, {"order": "parallel spins", "energy_meV_per_magnetic_atom": 0}, {"order": "spins opposed in all of the Nb–Ta2 pairs at 7.05 Å, none of the Nb–Ta1 pairs at 7.35 Å and none of the Ta1–Ta2 pairs at 7.41 Å", "energy_meV_per_magnetic_atom": 1.1}, {"order": "Nb opposed to Ta (spins opposed in all of the Nb–Ta2 pairs at 7.05 Å, all of the Nb–Ta1 pairs at 7.35 Å and none of the Ta1–Ta2 pairs at 7.41 Å)", "energy_meV_per_magnetic_atom": 1.1}]}, "ground_state": {"method": "r²SCAN+rVV10", "program": "dft", "energy_above_hull_meV_per_atom": 63}, "notes_on_the_results": {"notes": ["By their coarse meshes of k-points, the list's energies can be several meV off.", "The magnetic order is undecided, since the lowest states are too close to rank with confidence. One of them has a net moment of 2.4 μB per formula unit, and the values are for another. Spins are parallel out to 7.22 Å, and opposed in all of the Nb–Ta1 pairs at 7.36 Å and in none of the Ta1–Ta2 pairs at 7.42 Å. The spins form (001) layers 6.8 to 7.4 Å apart, three up and three down.", "This is the lowest state found from 17 collinear starts. The list's distances and energies, per Ta or Nb atom, are from rougher runs with fewer k-points, on the structure relaxed from parallel spins. With the two compared states relaxed and with the full k-points, this state lies 0.5 meV per Ta or Nb atom below parallel spins. The list leaves out further states, from +1.4 up.", "Its bands and formation energy have no values with spin–orbit coupling, since the further runs for that didn't find the crystal's magnetic state again.", "The sizes of their spin moments in μB with the coupling, and in brackets without it, are: Ta 0.06 (0.39), Nb 0.55 (0.51)."]}}